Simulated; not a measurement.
{"formula": "La6Co2Ag", "space_group": "Immm", "property": "electric field gradients and quadrupole couplings", "method": {"name": "r²SCAN", "program": "dft", "known_error": "In our tests on 74 crystals, 83 quadrupole couplings of various elements lay typically 10% from the measured ones, and within 25% four times in five, though small ones can be far off."}, "notes": ["The gradients are for atoms at rest. Vzz is the tensor's principal value of largest size. A coupling is the size of eQVzz/h, for the isotope's tabulated quadrupole moment Q (Stone, IAEA, INDC(NDS)-0833, 2021). A site's number counts its element's sites in the structure's order.", "The remaining notes are on the crystal's structure and ground state.", "r²SCAN puts the magnetic metals Cr, Fe and Co too low in energy beside many of their compounds, so one that has been made can seem unstable, most of all where that element is among its competing phases."], "caution": "Some of these results are doubtful; see the notes after them.", "values": {"sites": {"La1": {"Vzz_1e21_V_per_m2": -11.3, "asymmetry": 0.3, "isotope": "139La", "quadrupole_coupling_size_MHz": 56.2, "highest_NQR_line_MHz": 11.9}, "La2": {"Vzz_1e21_V_per_m2": 3.01, "asymmetry": 0.79, "isotope": "139La", "quadrupole_coupling_size_MHz": 15.0, "highest_NQR_line_MHz": 3.0}, "La3": {"Vzz_1e21_V_per_m2": -6.73, "asymmetry": 0.29, "isotope": "139La", "quadrupole_coupling_size_MHz": 33.5, "highest_NQR_line_MHz": 7.12}, "Co1": {"Vzz_1e21_V_per_m2": -9.89, "asymmetry": 0.86, "Vzz_axis": "along a", "isotope": "59Co", "quadrupole_coupling_size_MHz": 100, "highest_NQR_line_MHz": 19.8}, "Co2": {"Vzz_1e21_V_per_m2": -5.64, "asymmetry": 0.83, "Vzz_axis": "along b", "isotope": "59Co", "quadrupole_coupling_size_MHz": 57.3, "highest_NQR_line_MHz": 11.4}, "Ag1": {"Vzz_1e21_V_per_m2": 9.48, "asymmetry": 0.63}, "Ag2": {"Vzz_1e21_V_per_m2": -11.7, "asymmetry": 0.08}}}, "structure": {"cell": {"a": 9.393, "b": 10.408, "c": 10.474}, "sites": [["La", "8l", 0, 0.2913, 0.2057], ["La", "8m", 0.193, 0, 0.1682], ["La", "8n", 0.3099, 0.3283, 0], ["Co", "4g", 0, 0.1671, 0], ["Co", "4i", 0, 0, 0.3583], ["Ag", "2b", 0, 0.5, 0.5], ["Ag", "2d", 0.5, 0, 0.5]], "relaxed_in": "r²SCAN", "starting_structure": "a calculated one from the Alexandria database"}, "ground_state": {"method": "r²SCAN", "program": "dft", "energy_above_hull_meV_per_atom": 27, "magnetic_order": "none"}, "notes_on_the_results": {"notes": ["By Löwdin's projections, Co1's d orbitals hold 7.97 electrons, and dxy + dx²−y² − (dxz + dyz)/2 − dz² is −0.09, with z along the axis of Vzz; Co2's d orbitals hold 7.95 electrons, and dxy + dx²−y² − (dxz + dyz)/2 − dz² is 0.00, with z along the axis of Vzz. These counts move charge from anions to cations, so they compare only between sites with like neighbours, and to about 0.03 electron. A positive imbalance makes Vzz more positive, but uneven p orbitals, which aren't counted, often outweigh it.", "At La1, La2, La3, Ag1 and Ag2, a coarser mesh of k-points may change the gradient by up to a quarter, or by 0.04 × 10²¹ V/m² where it is small.", "Where the asymmetry is near 1, Vzz's sign and axis say little."]}, "run_times": {"this_property": ["r²SCAN single point with electric field gradients, 2 runs (18 atoms): 29 s (192 k-points) and 40 s (360 k-points) on 16 vCPUs (AMD EPYC).", "r²SCAN single point (18 atoms, 192 k-points): 45 s on 16 vCPUs (AMD EPYC).", "Together these used 30 vCPU-minutes."]}}